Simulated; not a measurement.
{"formula": "Zn2Fe(PO4)2", "space_group": "P-1", "property": "relaxed structure and formation energy", "method": {"name": "r²SCAN+U (U = 2.5 eV on Fe)", "program": "dft", "known_error": "On oxides and halides with a U in our tests, it missed measured formation enthalpies by 0.03 eV per atom and volumes by 1% on average. Its competing phases and elements may have used any of our builds. Put on one zero, their energies agreed within 0.13 meV per atom in nine of ten, but about one magnetic run in fifty ended in another state."}, "notes": ["A learned potential took the relaxation's first steps, and DFT finished it. No distortion of lower symmetry was looked for, except any that an order of spins or orbitals brings, so the crystal may be unstable against one.", "The hull is built from a list of measured and predicted phases of these elements, in the same method. Most of those were relaxed by a learned potential and then loosely by DFT, which in a few left the potential's cell as it was.", "The energies of the metals with a U, and of O₂, F₂ and Cl₂, each have a shift that is fitted to measured formation enthalpies.", "A label such as O1 counts that element's sites, in the structure's order.", "The crystal's structure is within 0.1 Å of space group P-3.", "The formation energy is relative to hcp Zn, Fe's fitted energy, black P (measured enthalpies usually start from red P or else from white P, which lies higher) and O₂'s fitted energy.", "Our list of phases has no other structure of this formula, so none was compared.", "In our tests on oxides, the gap in r²SCAN with a U missed measured ones by 0.5 eV on average, and was about as often too wide as too narrow.", "r²SCAN+U can choose the wrong magnetic order, or give one to a crystal that really has none.", "With a U, an order of the d orbitals can distort a crystal far more than it really does."], "caution": "Some of these results are doubtful; see the notes after them.", "values": {"formation_energy_eV_per_atom": -2.197, "energy_above_hull_meV_per_atom": 5, "band_gap_eV": 2.92, "gap_is_direct": false, "least_direct_gap_eV": 3.12, "density_g_per_cm3": 3.97, "volume_Å3_per_atom": 12.1, "magnetic_order": "ferromagnetic", "kind_of_order_is_decided_in_this_method": false, "net_moment_μB_per_formula_unit": 4.0, "dimensions_of_bonding": 3, "is_polar": false, "nearest_neighbours_Å": {"P–O": 1.5, "Zn–O": 1.88, "Fe–O": 2.15}, "neighbours": {"Zn": "4 O (1 at 1.88, 2 at 1.97 and 1 at 1.98 Å) [ZnO₄ tetrahedron, angles 106 to 113°]", "Fe": "6 O (2 at 2.15, 2 at 2.17 and 2 at 2.19 Å) [FeO₆ octahedron]", "P": "4 O (1 at 1.50, 2 at 1.55 and 1 at 1.56 Å)", "O1, O2 and O4": "1 P at 1.55 to 1.56 Å, 1 Zn at 1.97 to 1.98 Å and 1 Fe at 2.15 to 2.19 Å", "O3": "1 P at 1.50 Å and 1 Zn at 1.88 Å (P–O–Zn 179°)"}, "shortest_distances_of_other_pairs_Å": {"Zn–Fe": 3.5}, "lowest_mixture_of_other_formulas": [{"formula": "Zn3(PO4)2", "space_group": "C2/c", "share_of_atoms": 0.667, "formation_energy_eV_per_atom": -2.224, "structure_is_from": "the Materials Project"}, {"formula": "Fe3(PO4)2", "space_group": "P2_1/c", "share_of_atoms": 0.333, "formation_energy_eV_per_atom": -2.156, "structure_is_from": "the Materials Project"}], "energy_above_that_mixture_meV_per_atom": 5}, "structure": {"cell": {"a": 5.003, "b": 5.038, "c": 7.174, "alpha": 89.74, "beta": 89.59, "gamma": 60.46}, "sites": [["Zn", "2i", 0.3335, 0.3309, 0.7214], ["Fe", "1a", 0, 0, 0], ["P", "2i", 0.333, 0.3332, 0.2501], ["O", "2i", 0.0462, 0.3256, 0.1752], ["O", "2i", 0.327, 0.6257, 0.1753], ["O", "2i", 0.3335, 0.33, 0.459], ["O", "2i", 0.3732, 0.9501, 0.8259]], "relaxed_in": "r²SCAN+U (U = 2.5 eV on Fe)", "before_relaxation": {"source": "a calculated one, made by putting other elements into a structure from the Materials Project or the Crystallography Open Database and relaxing it with the learned potential PET-OMat", "space_group": "P-3", "cell": {"a": 5.085, "c": 7.314}, "sites": [["Zn", "2d", "1/3", "2/3", 0.2828], ["Fe", "1a", 0, 0, 0], ["P", "2d", "1/3", "2/3", 0.7504], ["O", "2d", "1/3", "2/3", 0.5438], ["O", "6g", 0.0476, 0.3738, 0.825]]}}, "notes_on_the_results": {"notes": ["Another state ties with parallel spins, which are shown by convention.", "The lowest orders that were compared lie within 1 meV per magnetic atom of each other, so in this method the crystal would order only below about 10 K, if at all, unless other pairs of spins couple more strongly.", "The crystal's relaxation began in space group P-3 with 13 atoms in the primitive cell, and didn't keep that symmetry.", "Through its 4 O, Zn shares corners with 3 Fe and 4 P. Through its 6 O, Fe shares corners with 6 Zn and 6 P. Through its 4 O, P shares corners with 4 Zn and 3 Fe.", "The magnetic order is undecided, since the lowest states are too close to rank with confidence.", "The gap depends on the order: in r²SCAN+U and on the same k-points, another state, with opposed spins and no net moment, has a gap that is 0.10 eV wider.", "Occupations of the d shells' natural orbitals, out of 1 for each spin, with U = 2.5 eV on Fe: Fe, majority 1.00 × 3, 0.99 × 2 and minority 0.99, 0.09, 0.07, 0.03, 0.02.", "The electrons with a U may settle in several states, and this is the lowest that a search found in this cell. The orbitals with a U have less symmetry than the starting structure, and the atoms were free to follow.", "The band gap runs from the top of the valence bands at the zone-boundary point k = (0.5, 0.5, 0) in the minority spin to the bottom of the conduction bands at Γ in the other. The least direct gap within one spin lies at Γ. Here k is in the reciprocal axes of the conventional cell."]}, "run_times": {"relaxation_and_ground_state": ["The learned potential PET-OMat, first guess at the structure, which DFT may not use (13 atoms): 8 s on 4 vCPUs (AMD EPYC).", "r²SCAN+U single point (13 atoms, 72 k-points, spin-polarised): 23 s on 4 vCPUs (AMD EPYC).", "r²SCAN+U search for the lowest filling of the orbitals, 3 runs (13 atoms, 18 k-points, spin-polarised, light settings): 18 s to 2.0 min each on 4 vCPUs (AMD EPYC), summing to 2.9 min.", "r²SCAN+U single point, 12 runs (13 atoms): from 10 s (75 k-points, light settings) to 59 s (72 k-points, spin-polarised) on 4 vCPUs (AMD EPYC), summing to 6.0 min.", "r²SCAN+U single point, 11 runs (spin-polarised): from 7 s (13 atoms, 80 k-points, light settings) to 40 s (26 atoms, 160 k-points) on 16 vCPUs (AMD EPYC), summing to 2.4 min.", "r²SCAN+U relaxation, 5 runs (13 atoms, spin-polarised): from 26 s (72 k-points, 6 steps) to 53 s (75 k-points, 8 steps) on 16 vCPUs (AMD EPYC), summing to 3.1 min.", "r²SCAN+U single point with band energies, 2 runs (13 atoms, 320 k-points, spin-polarised): 26 s (bands at 195 k-points) and 27 s (bands at 14 k-points) on 16 vCPUs (AMD EPYC).", "Together these used 2.3 vCPU-hours."]}}